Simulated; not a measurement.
{"formula": "MoO3", "space_group": "Pc", "property": "band gap", "method": {"name": "HSE06, without phonons or spin–orbit coupling, but for the values that name the coupling", "program": "dft", "known_error": "In our tests on 25 oxides of early transition metals to which it gave 2 to 4 eV, HSE06 missed the measured gap, mostly an edge of absorption, by 0.4 eV on average, and was usually too wide."}, "notes": ["Coordinates of k are in the reciprocal axes of the conventional cell."], "caution": "The crystal's structure or ground state is in some doubt; see the notes after the results.", "values": {"band_gap_eV": 2.28, "gap_type": "direct", "valence_top_at": "Γ", "conduction_bottom_at": "Γ", "least_direct_gap_eV": 2.28, "band_gap_with_spin_orbit_eV": 2.28}, "measured": ["Measured on MoO3 (orthorhombic alpha-MoO3, Pnma): band gap 3.2 eV.", "Measured on MoO3 (Pnma): band gap 2.8 eV (powder, diffuse reflectance).", "Measured on MoO3 (orthorhombic alpha-MoO3, Pnma): smallest direct gap 3.2 eV (nanostructure, diffuse reflectance spectroscopy)."], "structure": {"cell": {"a": 8.181, "b": 4.887, "c": 5.328, "beta": 108.12}, "sites": [["Mo", "2a", 0, 0.2286, 0], ["Mo", "2a", 0.5009, 0.2693, 0.7111], ["O", "2a", 0.1972, 0.0832, 0.0931], ["O", "2a", 0.3978, 0.507, 0.939], ["O", "2a", 0.5168, 0.0232, 1.016], ["O", "2a", 0.7051, 0.3889, 0.8134], ["O", "2a", 0.8939, 0.0226, 0.1845], ["O", "2a", 1.023, 0.4658, 0.7001]], "relaxed_in": "r²SCAN+rVV10", "starting_structure": "a calculated one from the Materials Project"}, "ground_state": {"method": "r²SCAN+rVV10", "program": "dft", "energy_above_hull_meV_per_atom": 81, "band_gap_eV": 1.46, "magnetic_order": "none"}, "notes_on_the_results": {"notes": ["The valence bands are as high at the zone-boundary point k = (0.5, 0, 0), to within 0.01 eV.", "Spin–orbit coupling doesn't change the gap in r²SCAN on this structure, and so is taken not to change HSE06's.", "The remaining notes are on the crystal's structure and ground state.", "The crystal's relaxation moved far from the starting structure.", "Started from a learned potential's guess instead, DFT relaxes the crystal into another form, with space group Pc and 12.95 Å³ per atom, which is 64 meV per atom lower.", "The crystal lies 81 meV per atom above another structure of this formula, in space group P2_1/c.", "Another structure of this formula, a measured one (COD 9014987) in space group Pnma, lies 57 meV per atom below the crystal."]}, "run_times": {"this_property": ["HSE06 single point (16 atoms, 80 k-points): 35 s on 16 vCPUs (AMD EPYC).", "r²SCAN single point (16 atoms, 48 k-points): 10 s on 4 vCPUs (AMD EPYC).", "r²SCAN single point (16 atoms, 192 k-points): 11 s on 16 vCPUs (AMD EPYC).", "r²SCAN single point with band energies (16 atoms, 48 k-points, bands at 120 k-points): 12 s on 16 vCPUs (AMD EPYC).", "r²SCAN single point with band energies (16 atoms, 48 k-points, bands at 20 k-points): 18 s on 4 vCPUs (AMD EPYC).", "r²SCAN+SOC single point with band energies (16 atoms, 48 k-points, with a search for the band edges over many further k-points): 43 s on 16 vCPUs (AMD EPYC).", "Together these used 29 vCPU-minutes.", "Of these, the runs added for a study of the band edges with spin–orbit coupling (methods run: r²SCAN, r²SCAN+SOC) used 19 vCPU-minutes.", "A calculation may also rest on runs that weren't added for it."]}}